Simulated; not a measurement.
{"formula": "BiPdTeO6", "space_group": "P-31c", "property": "phonon spectrum", "method": {"name": "harmonic phonons by finite displacements in r²SCAN", "program": "Our DFT code for the forces and phonopy 4.13 for the interpolation, with our own scripts for the force constants and sums", "known_error": "In our tests of r²SCAN, 11 of 136 crystals with a measured structure had an imaginary mode, and in 7 crystals whose lowest mode was at 20i to 73i cm⁻¹, VASP's lay within 9 cm⁻¹ of it."}, "notes": ["The force constants are from frozen waves at 6 distinct wavevectors, on a superlattice that is at least 10 Å across. One 10.5 Å across wasn't run, since it might have passed our limits on one calculation's memory, time or number of runs.", "Its magnetic state has less symmetry than its space group, as has any distortion that comes with it, which can split modes, and where it makes two kinds of one named point, the softer is listed.", "The LO–TO splitting is from Born charges and ε∞ found by perturbation theory in our DFT code with PBEsol+U, on the crystal as relaxed in PBEsol+U, with a U of 3.5 eV on Pd, so the longitudinal modes and the highest frequency are less sure than the rest.", "The zone's boundary is listed only where a wave doubles the cell.", "The dispersion's lines are in the reciprocal axes of the conventional cell, and run from Γ up to the wave that doubles the primitive cell. A point with * is interpolated, which is least sure for the lowest branches, and can make a real mode imaginary. At ζ = 0 the longitudinal modes have their shift for that direction. The moments make some equivalent directions unlike. Each line is only one of those, and its indices don't say which.", "A negative frequency is an imaginary one.", "The vibrations are calculated without spin–orbit coupling, which can shift them with such heavy atoms.", "The remaining notes are on the crystal's structure and ground state.", "r²SCAN can choose the wrong magnetic order, or give one to a crystal that really has none."], "caution": "Some of these results are doubtful; see the notes after them.", "structure": {"cell": {"a": 5.308, "c": 9.894}, "sites": [["Bi", "2b", 0, 0, 0], ["Pd", "2c", "1/3", "2/3", 0.25], ["Te", "2d", "2/3", "1/3", 0.25], ["O", "12i", 0.0218, 0.3739, 0.6398]], "relaxed_in": "r²SCAN", "starting_structure": "a calculated one from the Alexandria database"}, "values": {"has_imaginary_modes": true, "most_imaginary_frequency_cm-1": -230, "most_imaginary_at": "Γ", "highest_frequency_cm-1": 691, "optical_frequencies_at_gamma_cm-1": [-230, -148, 76, 76, 92, 92, 99, 105, 106, 118, 139, 151, 166, 170, 198, 207, 212, 237, 264, 280, 289, 295, 300, 300, 309, 320, 336, 337, 358, 418, 428, 444, 453, 457, 477, 495, 513, 516, 517, 552, 552, 555, 572, 580, 585, 609, 631, 644, 651, 666, 666], "frequencies_at_zone_boundary_cm-1": {"M": [-200, -36, 47, 64, 72, 76, 78, 81, 84, 100, 103, 120, 124, 143, 166, 169, 190, 205, 216, 227, 230, 232, 272, 278, 289, 289, 311, 313, 331, 339, 347, 352, 410, 439, 441, 457, 462, 497, 503, 516, 523, 528, 545, 546, 554, 571, 588, 597, 616, 616, 633, 647, 673, 678], "A": [-195, -195, 49, 49, 50, 50, 73, 73, 100, 100, 103, 103, 148, 148, 164, 164, 189, 189, 224, 224, 237, 237, 285, 285, 296, 296, 315, 315, 324, 324, 348, 348, 438, 438, 445, 445, 469, 469, 507, 507, 536, 536, 545, 545, 553, 553, 614, 614, 633, 633, 648, 648, 666, 666], "L": [-156, -125, 71, 73, 78, 78, 80, 84, 86, 94, 111, 115, 119, 126, 171, 174, 193, 197, 206, 207, 237, 260, 270, 270, 284, 285, 289, 305, 323, 327, 360, 369, 425, 432, 441, 446, 467, 469, 514, 514, 527, 532, 553, 555, 560, 562, 577, 583, 615, 626, 655, 655, 666, 668]}, "dispersion_cm-1": {"(ζ, 0, 0)": {"ζ = 0": [-230, -148, 0, 0, 0, 76, 77, 92, 92, 99, 106, 118, 128, 139, 151, 166, 170, 198, 207, 211, 237, 264, 281, 289, 295, 300, 302, 316, 320, 336, 337, 358, 418, 444, 453, 455, 477, 491, 495, 513, 516, 538, 552, 553, 555, 572, 580, 609, 611, 631, 644, 655, 666, 666], "ζ = 1/4*": [-171, -151, 36, 55, 69, 79, 84, 86, 95, 97, 104, 107, 128, 138, 143, 169, 179, 201, 221, 237, 253, 258, 261, 271, 291, 291, 295, 309, 336, 336, 339, 340, 425, 438, 441, 454, 471, 493, 506, 510, 529, 535, 543, 545, 561, 563, 566, 613, 617, 631, 632, 651, 671, 674], "ζ = 1/2": [-200, -36, 47, 64, 72, 76, 78, 81, 84, 100, 103, 120, 124, 143, 166, 169, 190, 205, 216, 227, 230, 232, 272, 278, 289, 289, 311, 313, 331, 339, 347, 352, 410, 439, 441, 457, 462, 497, 503, 516, 523, 528, 545, 546, 554, 571, 588, 597, 616, 616, 633, 647, 673, 678]}, "(ζ, ζ, 0)": {"ζ = 0": [-230, -148, 0, 0, 0, 76, 77, 92, 92, 99, 106, 118, 130, 139, 151, 166, 170, 199, 207, 212, 237, 264, 280, 289, 295, 300, 301, 314, 320, 336, 341, 358, 419, 444, 453, 455, 477, 478, 497, 513, 516, 541, 552, 552, 559, 572, 580, 598, 623, 631, 644, 654, 666, 666], "ζ = 1/3*": [-134, -115, 72, 74, 77, 81, 85, 85, 93, 97, 117, 118, 122, 132, 168, 173, 189, 191, 204, 207, 241, 244, 266, 280, 289, 292, 306, 309, 320, 328, 347, 352, 419, 431, 444, 453, 457, 483, 517, 519, 523, 530, 545, 547, 562, 570, 571, 578, 619, 625, 645, 659, 670, 671], "ζ = 1/2": [-194, -37, 46, 71, 72, 77, 77, 86, 88, 97, 107, 114, 122, 129, 174, 174, 194, 194, 206, 210, 232, 257, 266, 271, 283, 285, 297, 305, 320, 329, 362, 365, 419, 438, 442, 453, 454, 477, 509, 516, 519, 524, 550, 557, 561, 580, 587, 589, 614, 616, 645, 655, 666, 674]}, "(0, 0, ζ)": {"ζ = 0": [-230, -148, 0, 0, 0, 76, 76, 92, 92, 105, 106, 118, 134, 139, 163, 166, 170, 207, 211, 223, 237, 264, 280, 289, 295, 300, 300, 309, 320, 336, 337, 358, 428, 439, 444, 453, 457, 477, 497, 513, 517, 535, 552, 552, 572, 580, 585, 600, 631, 631, 644, 651, 666, 666], "ζ = 1/4*": [-220, -164, 26, 27, 39, 67, 68, 96, 96, 102, 105, 105, 139, 146, 163, 166, 176, 201, 215, 226, 233, 253, 283, 288, 295, 297, 309, 313, 318, 333, 341, 355, 431, 441, 443, 450, 462, 474, 500, 512, 523, 537, 551, 552, 560, 561, 601, 611, 629, 638, 642, 652, 666, 666], "ζ = 1/2": [-195, -195, 49, 49, 50, 50, 73, 73, 100, 100, 103, 103, 148, 148, 164, 164, 189, 189, 224, 224, 237, 237, 285, 285, 296, 296, 315, 315, 324, 324, 348, 348, 438, 438, 445, 445, 469, 469, 507, 507, 536, 536, 545, 545, 553, 553, 614, 614, 633, 633, 648, 648, 666, 666]}}, "density_of_states": {"bin_width_cm-1": 40, "percent_of_modes": [0, 7, 11, 5, 5, 5, 6, 9, 6, 1, 4, 6, 4, 8, 6, 5, 6, 0], "percent_imaginary": 3.7}, "mean_frequency_cm-1": null, "zero_point_energy_meV_per_atom": null, "vibrational_entropy_J_per_K_mol_atoms": null, "isochoric_heat_capacity_J_per_K_mol_atoms": null}, "ground_state": {"method": "r²SCAN", "program": "our DFT code", "energy_above_hull_meV_per_atom": 7, "magnetic_order": "antiferromagnetic"}, "notes_on_the_results": {"notes": ["There are imaginary modes at 6 of the 6 wavevectors that were calculated. The lowest calculated mode is 230i cm⁻¹ at Γ. It has 93% of its kinetic energy on O. O moves furthest. So the crystal would distort at 0 K, unless zero-point motion prevents it. Heat can make such a structure stable, which harmonic phonons can't show.", "The optical frequencies at Γ are without the shift of the longitudinal modes, which takes none above the highest.", "The sums over the modes don't count as values, since they need every mode to be real. With every imaginary mode, which is 3.7% of all, taken as a real one of the same size, the sums over the zone give a mean frequency of 337 cm⁻¹, a zero-point energy of 62.6 meV per atom, and at 298 K an entropy of 21.7 and a heat capacity of 19.4 J/(K·mol of atoms). The lowest gap in the spectrum runs from 369 to 410 cm⁻¹.", "The forces are those of its calculated antiferromagnetic order at 0 K.", "The remaining notes are on the crystal's structure and ground state.", "A distortion to a lower symmetry strains the crystal by up to 1.9% and shifts atoms by up to 0.06 Å, which is averaged out in the structure that is given.", "Without a U, the gap in r²SCAN of a compound with moments on an open d shell can be several times too narrow."]}, "run_times": {"this_property": ["Our DFT code, r²SCAN single point, 134 runs (spin-polarised): from 33 s (18 atoms, 256 k-points) to 2.5 min (36 atoms, 128 k-points) on 16 vCPUs, summing to 3.9 h.", "Our DFT code, PBEsol+U single point, 8 runs (18 atoms, spin-polarised): from 13 s (24 k-points, light settings) to 25 s (48 k-points) on 4 vCPUs (AMD EPYC), summing to 2.5 min.", "Our DFT code, PBEsol+U single point (18 atoms, 192 k-points, spin-polarised): 24 s on 16 vCPUs (AMD EPYC).", "Our DFT code, PBEsol+U search for the lowest filling of the orbitals, 2 runs (18 atoms, 12 k-points, spin-polarised, light settings): 9 to 11 s each on 4 vCPUs (AMD EPYC).", "Our DFT code, PBEsol+U relaxation, 2 runs (18 atoms, spin-polarised): 26 s (160 k-points, 2 steps) and 37 s (75 k-points, 9 steps) on 16 vCPUs (AMD EPYC).", "Our DFT code, PBEsol+U single point with band energies, 2 runs (18 atoms, 160 k-points, spin-polarised): 27 s (bands at 15 k-points) and 41 s (bands at 162 k-points) on 16 vCPUs (AMD EPYC).", "Our DFT code, PBEsol+U DFPT permittivity and Born charges with their ground state (18 atoms, 160 k-points, further k-points of its own for the field's response, spin-polarised): 2.6 min on 16 vCPUs (AMD EPYC).", "phonopy, phonon spectrum and thermal properties from given force constants (18 atoms): 9 s on 4 vCPUs (AMD EPYC).", "phonopy, phonon density of states from given force constants (18 atoms): 5 s on 4 vCPUs (AMD EPYC).", "phonopy, phonon dispersion from given force constants (18 atoms): 2 s on 4 vCPUs (AMD EPYC).", "Together these used 65 vCPU-hours."]}}